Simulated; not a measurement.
{"formula": "Ti2RuGa3", "space_group": "P6_3/mmc", "property": "electric field gradients and quadrupole couplings", "method": {"name": "r²SCAN", "program": "dft", "known_error": "In our tests on 74 crystals, none a known magnet or with a U, 83 quadrupole couplings lay typically 10% from the measured ones, but small ones can be far off, and in four salts with nearly degenerate d orbitals Fe's Mössbauer splittings were mostly 1.6 to 3 times too large."}, "notes": ["The gradients are for atoms at rest. Vzz is the tensor's principal value of largest size. A coupling is the size of eQVzz/h, for the isotope's tabulated quadrupole moment Q (Stone, IAEA, INDC(NDS)-0833, 2021).", "The gradients are those of the magnetic state, whose order, uneven filling of the orbitals or slight distortion can give a site a gradient or an asymmetry that the structure's symmetry forbids. Where it makes a site's atoms differ, the largest is given. An NQR line leaves out the hyperfine field of that order, which would split it."], "caution": "Some of these results are doubtful; see the notes after them.", "values": {"sites": {"Ti": {"Vzz_1e21_V_per_m2": 2.33, "asymmetry": 0.19, "isotope": "49Ti", "quadrupole_coupling_size_MHz": 13.9, "highest_NQR_line_MHz": 2.97}, "Ru": {"Vzz_1e21_V_per_m2": 3.18, "asymmetry": 0.2, "isotope": "101Ru", "quadrupole_coupling_size_MHz": 35.4, "highest_NQR_line_MHz": 10.5}, "Ga": {"Vzz_1e21_V_per_m2": -7.82, "asymmetry": 0.23, "Vzz_axis": "along c", "isotope": "69Ga", "quadrupole_coupling_size_MHz": 32.3, "highest_NQR_line_MHz": 16.3}}}, "structure": {"cell": {"a": 5.062, "c": 8.163}, "sites": [["Ti", "4f", "1/3", "2/3", 0.0533], ["Ru", "2a", 0, 0, 0], ["Ga", "6h", 0.8302, 0.6604, 0.25]], "relaxed_in": "r²SCAN", "starting_structure": "a guess, made by putting other elements into a known structure and scaling its cell"}, "ground_state": {"method": "r²SCAN", "program": "dft", "energy_above_hull_meV_per_atom": 74, "magnetic_order": "antiferromagnetic", "kind_of_order_is_decided_in_this_method": false}, "notes_on_the_results": {"notes": ["By Löwdin's projections, Ga's p orbital along the axis of Vzz holds 0.98 electrons, and the two across it 0.77 each on average. These counts move charge from anions to cations, so they compare only between sites with like neighbours, and to about 0.03 electron. In our tests such counts followed large changes of a gradient, but not always those of about 10%.", "At Ti and Ru, a coarser mesh of k-points may change the gradient by up to a quarter, or by 0.04 × 10²¹ V/m² where it is small.", "The remaining notes are on the crystal's structure and ground state.", "The magnetic order is undecided, since the lowest states are too close to rank with confidence. DFT often gives a metal weak moments that the real one lacks, so this one's may not be real.", "In its magnetic order, a distortion strains the crystal by up to 0.3%, which is averaged out in the structure that is given."]}, "run_times": {"this_property": ["r²SCAN single point with electric field gradients, 2 runs (24 atoms, spin-polarised): 70 s (224 k-points) and 1.8 min (540 k-points) on 16 vCPUs (AMD EPYC).", "r²SCAN single point (24 atoms, 300 k-points, spin-polarised): 1.8 min on 16 vCPUs (AMD EPYC).", "Together these used 77 vCPU-minutes."]}}